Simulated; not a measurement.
{"formula": "Nb6InSn", "space_group": "Pm-3", "property": "orbital make-up of the electronic states", "method": {"name": "r²SCAN, with Löwdin's projections of the states", "program": "our DFT code", "known_error": "In our tests on 61 crystals, our DFT code and VASP agreed within 0.05 eV on a centre and 1 point on a share nine times in ten, but another choice of orbitals often changes a share by 10 to 60% of itself, and typically moves a centre by 0.1 eV, or by 0.3 for an early metal's d and 0.7 for a metal's p."}, "notes": ["Our DFT code projects the states on free atoms' orbitals, made orthogonal by Löwdin's method, and our own script averages over energy, so counts and shares are approximate.", "A shell's centre is the mean energy of the middle 80% of its filled states, over all its element's atoms, and its marks are the means around their 10% and 90% points. Its count includes its share of the bonds, so a formally empty shell has one too.", "Energies are from the Fermi level, and states are counted down to −17 eV. A shell may have gaps between its marks, so its centre is a mean and needn't be a level. Weight in a distant band can pull a mark far out, and the centre too.", "Densities of states are of both spins, and are converged to about 5%, except beside narrow peaks and in dips. Those at the Fermi level are averaged over about 0.1 eV, so beside a steep edge they take in its tail.", "The rest of the states lies in shells that aren't named, such as most elements' outer s, or in no orbital, as between the atoms. Most metals' empty p shells aren't projected on, so their neighbours' counts and shares take in part of that weight.", "These states are calculated without spin–orbit coupling, which would split In 5p and Sn 5p."], "caution": "The crystal's structure or ground state is in some doubt; see the notes after the results.", "values": {"filled_shells": {"Nb 4d": {"electrons_per_atom": 4.3, "centre_eV": -1.73, "lower_mark_eV": -4.0, "upper_mark_eV": -0.3}, "In 5s": {"electrons_per_atom": 1.0, "centre_eV": -6.5, "lower_mark_eV": -7.0, "upper_mark_eV": -3.6}, "In 5p": {"electrons_per_atom": 2.3, "centre_eV": -2.52, "lower_mark_eV": -4.4, "upper_mark_eV": -0.7}, "Sn 5s": {"electrons_per_atom": 1.2, "centre_eV": -8.34, "lower_mark_eV": -8.9, "upper_mark_eV": -5.3}, "Sn 5p": {"electrons_per_atom": 2.8, "centre_eV": -3.21, "lower_mark_eV": -4.5, "upper_mark_eV": -1.1}}, "states_at_the_fermi_level_per_eV_per_atom": 1.49, "mean_states_per_eV_per_atom_in_ranges_from_the_fermi_level": {"−1.5 to 0 eV": 1.02, "−0.3 to 0 eV": 1.37, "0 to 0.3 eV": 1.15, "0 to 1.5 eV": 0.56}, "shares_at_the_fermi_level_percent": {"Nb 4d": 84, "In 5p": 4, "Sn 5p": 3, "the rest": 8}, "states_at_the_fermi_level_per_eV_per_atom_of_its_element": {"Nb 4d": 1.66, "In 5s": 0.035, "In 5p": 0.52, "Sn 5s": 0.039, "Sn 5p": 0.38}}, "structure": {"cell": {"a": 5.307}, "sites": [["Nb", "6f", 0.2518, 0, 0.5], ["In", "1a", 0, 0, 0], ["Sn", "1b", 0.5, 0.5, 0.5]], "relaxed_in": "r²SCAN", "starting_structure": "a calculated one, made by putting other elements into a structure from the Materials Project or the Crystallography Open Database and relaxing it with the learned potential PET-OMat"}, "ground_state": {"method": "r²SCAN", "program": "our DFT code", "energy_above_hull_meV_per_atom": 20, "magnetic_order": "ferromagnetic", "kind_of_order_is_decided_in_this_method": false}, "notes_on_the_results": {"notes": ["Within 1.5 eV of the Fermi level the density of states, per eV and atom and averaged over about 0.1 eV, is highest (1.65) at −0.45 eV. It stays above half of that from −0.68 to +0.23 eV. Within 1.5 eV of the Fermi level it is lowest (0.28) at +0.50 eV.", "The remaining notes are on the crystal's structure and ground state.", "Learned potentials relaxed some other structures of this formula and put them higher, and DFT didn't calculate them, so one may still be lower.", "The magnetic order is undecided, since the lowest states are too close to rank with confidence. DFT often gives a metal weak moments that the real one lacks, so this one's may not be real.", "The moments vanish in a run with spin–orbit coupling, so the magnetic order that is given may exist only without it."]}, "run_times": {"this_property": ["Our DFT code, r²SCAN single point with density of states (8 atoms, 7×7×7 k-mesh, 13×13×13 k-mesh for the density of states, spin-polarised): 26 s on 16 vCPUs (AMD EPYC)."]}}